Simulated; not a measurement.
{"material": "amorphous SiO₂/largely crystalline HfO₂ with an oxide layer of 50% Bi and 50% Rb", "family": "dipole layers between amorphous silica and largely crystalline hafnia", "design": {"dopant": "Rb", "codopant": "Bi", "share": 50}, "added_cations_1e14_per_cm2": {"Bi": 3.63, "Rb": 3.63}, "method": "Learned potentials made this structure. NEP89 quenched the two films, and PET-MAD relaxed them, and then, with every mass set to 25 u, melted the middle of the stack at 5000 K, held it at 3200 K for 4.5 ps, cooled it to 1400 K in 9 ps and then to 100 K, and relaxed it. r²SCAN at 500 eV (PAW, Γ point, dipole correction) then relaxed it for up to 12 steps, towards 0.12 eV/Å. Atoms tagged 0 stayed where the potentials put them, and those tagged 2 moved as one body. The undoped stacks' and crystalline oxides' values were calculated beforehand in the DFT code, with the same PAW files. A threshold shift is the vacuum step of a blank, which is the same stack with a layer of HfO₂, less this stack's.", "check_against_measurements": "This method missed its check: for six elements, differences between mean shifts were 0.32 V off, where 0.25 was allowed and predicting no change gives 0.44. That supports a large change's direction, and not its size. The other quantities are unchecked. No measured shift was compared for Bi. No measured shift was compared for Rb.", "limits": "There is no silicon channel, gate metal or fixed charge, and the layer was put at the interface by hand. The potentials have no explicit long-range electrostatics. PET-MAD's energies favour large dipoles more than r²SCAN's do, so it probably exaggerates differences between layers. The slab's free faces can set its gap. The melt's height is fixed by an assumed volume for each oxide, which the added thickness mostly repeats.", "note": "This is one small glass. Its step scatters from glass to glass by 0.6 to 1.2 V, depending on the layer, so only the mean of many is a prediction. A state's shares are as the DFT code divides it among the atoms, and another division would give other shares.", "zero_of_the_shifts": "The blank only adds HfO₂ to HfO₂, which should shift nothing, yet its vacuum step lies 0.26 ± 0.05 V from that of the stack with no layer, for an unknown cause. So the zero of these shifts is unsure by about that much, and those from the blank were mostly more negative than the measured ones.", "threshold_shift_of_all_cells_V": {"mean": -1.422, "standard_error": 0.084, "cells": 125, "mean_from_the_stack_with_no_layer": -1.171}, "r2SCAN": {"vacuum_step_hafnia_less_silica_eV": -0.309, "slab_gap_eV": 3.968, "highest_filled_state_shares": {"O": 0.95, "Si": 0.0, "Hf": 0.05, "Rb": 0.0, "Bi": 0.0}, "lowest_empty_state_shares": {"O": 0.49, "Si": 0.08, "Hf": 0.02, "Rb": 0.02, "Bi": 0.39}, "threshold_shift_V": -1.184, "largest_force_left_eV_per_angstrom": 0.079, "dopants": {"Bi": {"effective_coordination_number": 3.49, "oxygen_bond_angstrom": 2.154, "share_of_its_oxygens_on_Si": 0.69, "share_of_its_oxygens_on_Hf": 0.31}, "Rb": {"effective_coordination_number": 6.42, "oxygen_bond_angstrom": 2.971, "share_of_its_oxygens_on_Si": 0.57, "share_of_its_oxygens_on_Hf": 0.5}}, "Si_O_Si_bridges": 42, "oxygens_on_one_Si": 12, "O_O_bonds": 0}, "HSE06_on_that_structure": {"vacuum_step_hafnia_less_silica_eV": -0.442, "slab_gap_eV": 4.994}, "structure_from_the_learned_potentials": {"cell_angstrom": [10.5, 10.5, 30.0], "elements": "O Si Si O O Si Si O O Si O O Si O O O O O Si O O O O O O O O O Si O O Si O O O Si Si O O O Si O O O Si O O Si O O Si Si Si O Si O O O O Si O O Si Si Si O Si Si O O O O Hf Hf O Hf Hf O O O Hf Hf O O O O O O O O O O Hf O O O Hf Hf Hf O O O O O O Hf O Hf O O O O O O O O O Hf Hf Hf O O O Hf O O O Hf O O Hf Hf Hf O O Hf O O Hf O O Hf O Hf Rb O Bi O Rb Bi O O O O Bi Rb Rb O O Bi", "tags": "1000101111101001001100001010101011101111000010000101110001101010001001101211121122121222121222211212211122211212112222212111111212112122221111221111111111111111", "positions_angstrom": [[10.25, 0.058, 10.166], [2.773, 7.508, 6.327], [5.548, 6.995, 7.132], [3.584, 1.217, 8.072], [2.543, 1.767, 11.796], [3.217, 6.475, 8.838], [10.416, 4.876, 10.804], [7.993, 1.897, 11.857], [4.238, 4.623, 10.417], [5.698, 9.198, 14.865], [8.28, 2.58, 9.387], [2.497, 7.604, 7.927], [1.156, 2.492, 12.055], [8.548, 8.969, 6.17], [0.393, 4.509, 6.906], [4.534, 9.422, 11.452], [6.854, 7.806, 7.643], [10.115, 5.268, 9.269], [5.368, 3.614, 9.818], [4.482, 8.425, 14.003], [9.142, 8.653, 8.74], [6.147, 5.694, 6.37], [2.276, 0.732, 5.94], [8.913, 0.657, 7.707], [1.014, 3.715, 10.942], [10.33, 0.14, 5.562], [0.914, 3.126, 13.55], [8.212, 4.478, 7.613], [8.624, 9.5, 14.002], [4.796, 1.503, 5.79], [9.044, 4.298, 11.441], [2.027, 4.667, 6.86], [2.738, 6.543, 10.44], [8.913, 9.829, 12.402], [5.115, 2.102, 10.235], [0.05, 9.358, 9.16], [7.982, 3.194, 10.869], [5.326, 0.246, 14.856], [0.633, 6.226, 14.78], [2.346, 8.078, 12.393], [6.69, 4.342, 7.07], [7.545, 0.778, 5.446], [4.416, 7.71, 6.175], [2.776, 3.269, 6.45], [9.1, 0.565, 11.29], [5.593, 3.934, 8.213], [2.401, 5.958, 5.892], [9.656, 5.201, 7.722], [9.346, 6.672, 7.111], [10.341, 1.513, 12.027], [8.824, 0.057, 6.175], [3.736, 5.546, 11.627], [1.471, 7.395, 11.22], [0.938, 8.337, 10.065], [1.202, 10.078, 6.267], [2.55, 5.073, 8.348], [4.798, 6.534, 8.492], [0.387, 6.256, 11.576], [6.652, 4.096, 10.724], [6.364, 1.635, 6.203], [9.554, 6.46, 16.882], [6.475, 1.238, 7.785], [9.645, 6.724, 15.224], [3.366, 1.736, 6.557], [7.773, 1.135, 8.769], [0.888, 9.844, 7.858], [4.027, 8.31, 12.44], [8.456, 7.984, 7.435], [6.737, 3.186, 5.958], [3.073, 4.989, 12.904], [7.8, 0.204, 10.1], [1.851, 8.677, 5.674], [4.811, 3.399, 20.398], [4.564, 2.231, 24.128], [9.707, 4.965, 20.815], [9.55, 6.049, 18.922], [1.031, 8.938, 20.372], [2.813, 1.083, 24.552], [7.859, 10.02, 18.869], [7.326, 3.126, 15.358], [2.811, 10.148, 23.025], [6.316, 10.147, 23.023], [8.455, 5.746, 14.75], [4.564, 3.484, 22.546], [5.831, 8.426, 16.271], [6.316, 8.774, 24.493], [9.814, 8.773, 24.504], [8.075, 8.736, 22.541], [2.526, 7.485, 20.199], [2.812, 6.335, 24.553], [6.256, 9.578, 20.871], [4.564, 0.759, 22.737], [9.811, 4.893, 23.029], [8.063, 6.012, 22.733], [6.315, 1.082, 24.551], [4.355, 1.527, 19.834], [8.199, 8.76, 20.295], [4.563, 7.482, 24.125], [3.104, 5.821, 19.066], [1.056, 8.736, 22.541], [8.066, 3.486, 22.544], [9.799, 2.424, 20.362], [1.351, 9.798, 18.623], [8.505, 4.296, 18.483], [1.063, 0.763, 22.736], [2.81, 4.895, 23.031], [4.562, 6.009, 22.738], [0.926, 3.611, 20.346], [6.381, 4.594, 20.941], [6.315, 3.524, 24.499], [4.965, 6.872, 19.683], [8.066, 0.762, 22.733], [6.175, 1.379, 17.4], [3.787, 6.654, 17.387], [1.062, 3.484, 22.549], [2.809, 8.775, 24.493], [6.314, 6.334, 24.552], [8.066, 2.229, 24.127], [6.314, 4.896, 23.028], [5.759, 7.08, 17.779], [4.565, 8.734, 22.541], [10.039, 7.64, 19.966], [2.793, 10.006, 20.894], [8.144, 4.556, 16.43], [4.33, 4.276, 18.74], [9.808, 9.933, 20.938], [1.054, 5.192, 18.897], [8.065, 7.482, 24.124], [7.688, 7.159, 19.06], [9.809, 3.522, 24.503], [8.152, 3.487, 20.409], [6.127, 0.5, 19.132], [1.06, 7.483, 24.126], [6.711, 2.153, 20.147], [9.81, 6.33, 24.554], [9.814, 10.144, 23.027], [9.813, 1.078, 24.554], [1.061, 6.01, 22.738], [4.325, 8.57, 20.476], [9.512, 8.262, 14.645], [4.554, 9.612, 18.783], [2.83, 0.674, 18.799], [2.813, 3.524, 24.504], [1.063, 2.229, 24.131], [2.301, 8.657, 16.072], [2.878, 4.494, 20.882], [1.414, 4.325, 15.185], [7.078, 8.968, 13.996], [7.037, 8.128, 10.825], [3.547, 0.711, 10.17], [4.7, 6.838, 11.952], [1.734, 2.257, 19.205], [3.218, 1.009, 16.903], [6.492, 5.543, 16.883], [4.872, 1.94, 15.97], [5.617, 5.578, 14.311], [9.776, 1.092, 17.794], [10.034, 3.577, 15.884], [8.924, 0.328, 14.874], [8.991, 2.376, 14.166]]}, "structure_after_r2SCAN": {"cell_angstrom": [10.5, 10.5, 30.0], "elements": "O Si Si O O Si Si O O Si O O Si O O O O O Si O O O O O O O O O Si O O Si O O O Si Si O O O Si O O O Si O O Si O O Si Si Si O Si O O O O Si O O Si Si Si O Si Si O O O O Hf Hf O Hf Hf O O O Hf Hf O O O O O O O O O O Hf O O O Hf Hf Hf O O O O O O Hf O Hf O O O O O O O O O Hf Hf Hf O O O Hf O O O Hf O O Hf Hf Hf O O Hf O O Hf O O Hf O Hf Rb O Bi O Rb Bi O O O O Bi Rb Rb O O Bi", "tags": "1000101111101001001100001010101011101111000010000101110001101010001001101211121122121222121222211212211122211212112222212111111212112122221111221111111111111111", "positions_angstrom": [[10.267, 0.087, 10.133], [2.773, 7.508, 6.327], [5.548, 6.995, 7.132], [3.584, 1.217, 8.072], [2.543, 1.808, 11.763], [3.217, 6.475, 8.838], [10.425, 4.912, 10.803], [7.967, 1.931, 11.812], [4.231, 4.635, 10.407], [5.658, 9.435, 14.737], [8.296, 2.585, 9.36], [2.497, 7.604, 7.927], [1.177, 2.571, 12.03], [8.548, 8.969, 6.17], [0.393, 4.509, 6.906], [4.559, 9.427, 11.326], [6.854, 7.806, 7.643], [10.115, 5.268, 9.269], [5.36, 3.62, 9.817], [4.541, 8.506, 13.895], [9.142, 8.653, 8.74], [6.147, 5.694, 6.37], [2.276, 0.732, 5.94], [8.913, 0.657, 7.707], [1.065, 3.799, 10.92], [10.33, 0.14, 5.562], [0.946, 3.205, 13.522], [8.212, 4.478, 7.613], [8.623, 9.782, 13.959], [4.796, 1.503, 5.79], [9.051, 4.318, 11.42], [2.027, 4.667, 6.86], [2.716, 6.547, 10.425], [8.981, 9.949, 12.366], [5.106, 2.108, 10.232], [0.05, 9.358, 9.16], [7.986, 3.22, 10.831], [5.054, 0.409, 14.651], [0.607, 6.474, 14.578], [2.375, 8.136, 12.344], [6.69, 4.342, 7.07], [7.545, 0.778, 5.446], [4.416, 7.71, 6.175], [2.776, 3.269, 6.45], [9.124, 0.648, 11.245], [5.593, 3.934, 8.213], [2.401, 5.958, 5.892], [9.656, 5.201, 7.722], [9.346, 6.672, 7.111], [10.334, 1.655, 11.914], [8.824, 0.057, 6.175], [3.716, 5.578, 11.592], [1.469, 7.42, 11.22], [0.941, 8.343, 10.052], [1.202, 10.078, 6.267], [2.55, 5.073, 8.348], [4.798, 6.534, 8.492], [0.365, 6.302, 11.569], [6.658, 4.119, 10.684], [6.364, 1.635, 6.203], [9.52, 6.77, 16.681], [6.475, 1.238, 7.785], [9.639, 7.011, 15.047], [3.366, 1.736, 6.557], [7.773, 1.135, 8.769], [0.888, 9.844, 7.858], [4.053, 8.347, 12.356], [8.456, 7.984, 7.435], [6.737, 3.186, 5.958], [2.997, 5.074, 12.863], [7.81, 0.215, 10.091], [1.851, 8.677, 5.674], [4.735, 3.914, 20.169], [4.472, 2.766, 23.9], [9.624, 5.501, 20.593], [9.483, 6.521, 18.737], [0.937, 9.475, 20.141], [2.721, 1.618, 24.325], [7.774, 10.494, 18.639], [7.288, 3.479, 15.19], [2.719, 10.684, 22.797], [6.224, 10.682, 22.796], [8.421, 6.08, 14.544], [4.471, 4.019, 22.319], [5.85, 8.781, 16.182], [6.224, 9.309, 24.266], [9.722, 9.308, 24.277], [7.982, 9.271, 22.314], [2.419, 8.027, 19.954], [2.719, 6.87, 24.326], [6.161, 10.104, 20.629], [4.472, 1.294, 22.51], [9.719, 5.428, 22.802], [7.971, 6.547, 22.506], [6.222, 1.617, 24.324], [4.291, 2.043, 19.601], [8.118, 9.264, 20.074], [4.471, 8.017, 23.897], [3.009, 6.338, 18.864], [0.963, 9.271, 22.314], [7.974, 4.021, 22.317], [9.727, 2.947, 20.205], [1.265, 10.337, 18.394], [8.462, 4.739, 18.287], [0.97, 1.298, 22.508], [2.718, 5.43, 22.804], [4.47, 6.544, 22.511], [0.849, 4.125, 20.141], [6.302, 5.107, 20.708], [6.223, 4.059, 24.272], [4.857, 7.378, 19.523], [7.973, 1.298, 22.505], [6.081, 1.713, 17.094], [3.734, 7.102, 17.178], [0.97, 4.02, 22.321], [2.717, 9.31, 24.265], [6.221, 6.869, 24.324], [7.973, 2.764, 23.899], [6.221, 5.431, 22.801], [5.735, 7.434, 17.659], [4.472, 9.269, 22.314], [9.959, 8.189, 19.653], [2.694, 10.55, 20.661], [8.097, 4.934, 16.26], [4.26, 4.797, 18.522], [9.706, 10.448, 20.702], [0.979, 5.691, 18.676], [7.973, 8.017, 23.897], [7.6, 7.614, 18.857], [9.717, 4.057, 24.275], [8.063, 3.984, 20.204], [6.037, 0.979, 18.895], [0.968, 8.018, 23.898], [6.643, 2.682, 19.812], [9.718, 6.865, 24.326], [9.722, 10.679, 22.799], [9.721, 1.614, 24.326], [0.969, 6.545, 22.51], [4.217, 9.103, 20.253], [9.532, 8.574, 14.582], [4.429, 10.139, 18.561], [2.75, 1.201, 18.582], [2.721, 4.059, 24.276], [0.97, 2.764, 23.903], [2.278, 9.169, 15.878], [2.796, 5.021, 20.653], [1.385, 4.58, 15.068], [7.066, 9.3, 13.915], [7.158, 8.13, 10.983], [3.532, 0.719, 10.179], [4.696, 6.86, 11.897], [1.655, 2.781, 18.995], [3.093, 1.539, 16.664], [6.457, 5.897, 16.742], [4.794, 2.22, 15.644], [5.325, 5.708, 14.398], [9.696, 1.585, 17.668], [9.991, 3.879, 15.746], [8.898, 0.643, 14.78], [8.954, 2.678, 14.068]]}, "run_times": ["melt and quench of 2 cells with the learned potential PET-MAD, 64 runs (160 atoms): 1,852 to 6,949 s each on 4 vCPUs (AMD EPYC, Intel Xeon).", "r²SCAN relaxation, 125 runs (160 atoms): 99 to 931 s each on 16 vCPUs (AMD EPYC, Intel Xeon).", "HSE06 single point, 3 runs (160 atoms): 389 to 431 s each on 16 vCPUs (AMD EPYC)."]}